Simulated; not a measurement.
{"step": "CH3C(O)NC* → CH3* + CNCO*", "face": "Co(0001)", "about": "Part of a network of reactions for the thermal atomic layer deposition of Co on itself. The slab was cut from the crystal at rev-vdW-DF2's lattice (a = 2.478, c = 4.003 Å), and is 6.0 Å thick, with its lowest 50% of atoms held. It's a magnet in rev-vdW-DF2, with up to 1.7 μB on an atom, and the learned potentials that proposed its structures take no spin. In rev-vdW-DF2's tests of this slab with Cl, CO and an adatom, a finer k-mesh than the energies' moved an energy of adsorption by up to 0.02 eV (1.2%), a wider cell (where the site was the same) by 0.01 eV (0.7%), and more held layers by 0.02 eV (0.9%), where the percentages are of those energies' mean size. r²SCAN+rVV10 makes the clean slab a stronger magnet than rev-vdW-DF2 does (1.80 μB an atom against 1.67), and can stand apart on it: counted from CH₄ and H₂, it puts a C atom 0.67 eV higher, against at most 0.13 on the pure metals without spin.", "method": "Plane-wave PAW DFT in our DFT code. rev-vdW-DF2 made the structures and vibrations, from starts that learned potentials proposed, and r²SCAN+rVV10, optB88-vdW and RPBE are single points on those structures. optB88-vdW is close kin to rev-vdW-DF2, so their agreement shows little, and RPBE has no dispersion, so it binds large fragments too weakly. A star marks what is adsorbed. Each fragment is alone in its cell on a clean face, where a film that grows is crowded and rough. Energies are electronic, with no zero-point energy unless they say so. The slab is Co64, with its lowest 32 atoms held, in a cell of 0.85 nm² by 22.5 Å, with a dipole correction. Its k-mesh is 2×2 shifted for structures and 3×3 shifted for energies, which are extrapolated from a Gaussian smearing of 0.2 eV. Each energy had a search for lower electronic states. rev-vdW-DF2's also tested for a magnet, and the other methods have spin only where it found one. Wavenumbers are with the slab held still, so by the reduced mass the stretch of a bond to one of its atoms is too low, by up to about half where that atom is much the lighter. Reactants and products are each at their lowest found, and apart, from runs that aren't among those timed here. Atoms count as bonded within 1.22 times the sum of their covalent radii plus 0.1 Å, and hollows of different stacking aren't told apart.", "search": "The learned potential PET-MAD began 18 scans and 40 guesses with the bonds half made, and refined the lowest, which it also tried at 24 other places. Another learned potential climbed from 32 copies of the lowest tops. DFT tried 2 of the lowest paths, and a lower one may exist. Moves between sites and conformers are taken to be faster than the step. One calculator jumped between all these structures, which is the likely cause of any warning on its trajectory's energy.", "known_errors": ["Against 15 barriers of small molecules on Ru, Rh, Ir and NiAl, derived from measurements (three are those of functionals that match molecular beams, one of them RPBE), the mean absolute error was 0.41 eV (46% of the mean size) in rev-vdW-DF2, 0.50 (55%) in r²SCAN+rVV10, 0.35 (39%) in optB88-vdW and 0.16 (18%) in RPBE. On average rev-vdW-DF2 put the 7 from the gas 0.56 eV (77%) too low, the 5 splittings on the surface 0.29 eV (31%) too low and the 3 recombinations 0.28 eV (22%) too high. In rev-vdW-DF2, 29 differences between them of over 0.2 eV (0.87 on average) were 58% off, and 86% had the right sign. So rev-vdW-DF2 missed our pass mark (0.2 eV and 25%, with differences under 50% off and 85% right in sign). RPBE met it. Trends between faces are barely tested. No measured case had a halogen, a precursor or a large ligand, or was on Mo or a silicide.", "A random 162 steps were searched again on PET-MAD alone, about three times as hard and from another seed. In rev-vdW-DF2 its top was over 0.1 eV lower (about 14% of a typical barrier) in 24, and that much higher in 11. Only 10 of the lower ones were converged saddles that lead to the products, and those were at most 0.5 eV lower.", "As a test of the program alone, VASP made r²SCAN+rVV10 single points on the same structures for 1099 steps of smaller fragments without spin. Its barriers differed from our DFT code's by a mean 0.004 eV (0.6% of their mean size), and by at most 0.03."], "outcome": "The top is a saddle that was converged on DFT's forces, with a negative curvature along its mode. DFT relaxations from its two sides gave the structures before and after it. Those could stop at 0.05 eV/Å, so either may be a shelf and no true minimum.", "top_above_the_reactants_eV": {"rev-vdW-DF2": 1.84, "r²SCAN+rVV10": 1.88, "optB88-vdW": 1.96, "RPBE": 2.34, "range": "0.50 eV, 25% of their mean size (0.12 eV without RPBE)"}, "reaction_energy_eV": {"rev-vdW-DF2": 0.66, "r²SCAN+rVV10": 0.72, "optB88-vdW": 0.75, "RPBE": 0.65, "range": "0.10 eV, 14% of their mean size (0.09 eV without RPBE)", "signs": "agree"}, "rates": {"about": "By transition-state theory, at kT/h over the highest in free energy of the top and the two sides, with no tunnelling, diffusion or count of equivalent paths. Where two fragments meet, a constant is per site, and is to be multiplied by both coverages. The adsorbate's atoms vibrate harmonically on a rigid slab, with imaginary modes and those under 50 cm⁻¹ raised to that, which understates the entropy of what is loosely bound.", "°C": [200, 300, 400], "forward": {"rev-vdW-DF2_zero_point_change_to_the_top_eV": -0.13, "rev-vdW-DF2_prefactor_over_the_top_at_300_°C_per_s": "1.5e+12", "log10_rate_constant_per_s": {"rev-vdW-DF2": [-6.2, -2.9, -0.6], "r²SCAN+rVV10": [-6.5, -3.2, -0.9], "optB88-vdW": [-7.4, -3.9, -1.5], "RPBE": [-11.4, -7.3, -4.3], "range": [5.2, 4.4, 3.7], "range_without_RPBE": [1.2, 1.0, 0.9]}}, "backward": {"rev-vdW-DF2_zero_point_change_to_the_top_eV": 0.0, "rev-vdW-DF2_prefactor_over_the_top_at_300_°C_per_s": "5.4e+11", "log10_rate_constant_per_s": {"rev-vdW-DF2": [-0.8, 1.3, 2.9], "r²SCAN+rVV10": [-0.6, 1.5, 3.0], "optB88-vdW": [-1.1, 1.2, 2.7], "RPBE": [-6.2, -3.1, -0.9], "range": [5.6, 4.6, 3.9], "range_without_RPBE": [0.5, 0.3, 0.3]}}}, "in_rev-vdW-DF2": {"apart": {"CH3C(O)NC*": "C to 3 Co; O to 1 Co", "CH3*": "C to 3 Co", "CNCO*": "C to 3 Co"}, "along_the_path": {"before": {"eV_against_the_top_on_the_structures_mesh": -1.49, "parting_C3–C4_Å": 1.5, "bonded": "C to 3 Co; N to 1 Co; O to 1 Co"}, "top": {"eV_against_the_top_on_the_structures_mesh": 0.0, "parting_C3–C4_Å": 1.97, "bonded": "C to 3 Co (×2); N to 1 Co; C to 1 Co; O to 1 Co"}, "after": {"eV_against_the_top_on_the_structures_mesh": -0.83, "parting_C3–C4_Å": 2.96, "bonded": "C to 3 Co (×3); N to 1 Co; O to 1 Co"}}, "at_the_top": {"bonds_to_the_slab_Å": {"C1–Co(s)": [1.88, 1.88, 1.96], "N2–Co(s)": [2.08], "C3–Co(s)": [1.93, 2.23, 2.32], "C4–Co(s)": [2.16], "O8–Co(s)": [1.99]}, "own_bonds_Å": {"C1–N2": 1.32, "N2–C3": 1.43, "C4–H5": 1.1, "C4–H6": 1.1, "C4–H7": 1.1, "C3–O8": 1.28}, "bader_charge_e": -1.19, "bader_charges_e": {"C1": 0.09, "N2": -1.04, "C3": 0.91, "C4": -0.19, "H5": 0.04, "H6": 0.06, "H7": 0.02, "O8": -1.08}, "work_function_eV": {"clean": 5.21, "with_it": 5.18}, "d_band_centre_of_the_bonded_atoms_when_clean_eV": -1.39, "moment_of_the_cell_μB": {"clean": 106.89, "with_it": 104.65}, "largest_move_of_a_slab_atom_Å": 0.23, "wavenumbers_cm-1": "378i 69 138 168 201 298 337 342 360 430 453 470 633 710 777 859 1188 1234 1312 1360 1390 2870 2976 3037", "structure_Å": "C1 0.00 0.00 1.22; N2 0.16 1.07 1.97; C3 1.28 1.91 1.66; C4 2.95 1.09 2.31; H5 3.69 1.88 2.48; H6 2.34 0.99 3.21; H7 3.43 0.11 2.17; O8 1.27 3.13 2.03; Co(s) 1.21 -0.79 0.01; Co(s) -0.09 1.48 -0.06; Co(s) -1.30 -0.74 0.10; Co(s) 2.46 1.39 0.22; Co(s) 1.20 3.63 0.10"}}, "run_times": ["a search for a fragment's poses with the learned potential PET-MAD (72 atoms): 1,105 s on 16 vCPUs (AMD EPYC).", "a search for a step's saddles with the learned potential PET-MAD (72 atoms): 1,842 s on 16 vCPUs (AMD EPYC).", "rev-vdW-DF2 search for a saddle and its ends in our DFT code, with the learned potential PET-MAD choosing the steps (72 atoms): 3,265 s on 16 vCPUs (Intel Xeon).", "rev-vdW-DF2 relaxation of a slab in our DFT code (64 atoms): 82 s on 16 vCPUs (Intel Xeon).", "rev-vdW-DF2 single point on a slab in our DFT code, with a search for lower electronic states, 3 runs (64 to 72 atoms): 138 to 359 s each on 16 vCPUs (Intel Xeon).", "r²SCAN+rVV10 single point on a slab in our DFT code, with a search for lower electronic states, 2 runs (64 to 72 atoms): 241 to 352 s each on 16 vCPUs (AMD EPYC).", "optB88-vdW single point on a slab in our DFT code, with a search for lower electronic states, 2 runs (64 to 72 atoms): 277 to 368 s each on 16 vCPUs (Intel Xeon).", "RPBE single point on a slab in our DFT code, with a search for lower electronic states, 2 runs (64 to 72 atoms): 124 to 171 s each on 16 vCPUs (AMD EPYC, Intel Xeon).", "searches for saddles and their ends with a learned potential, and not DFT (72 atoms): 28 s on one shared H100.", "rev-vdW-DF2 force constants of an adsorbate by finite differences in our DFT code, 2 runs (72 atoms): 686 to 852 s each on 16 vCPUs (AMD EPYC, Intel Xeon)."]}